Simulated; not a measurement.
{"formula": "AlP3O9", "space_group": "P2_1/c", "property": "electronic permittivity and Born charges", "method": {"name": "HSE06 perturbation theory, with the ions held, on the structure from r²SCAN", "program": "dft", "known_error": "In our tests of HSE06 on 19 crystals without moments, the electronic permittivity was typically 2% from the measured one, and at worst 35% too low."}, "notes": ["The indices and the reflectance, at normal incidence, hold well below the gap and above the vibrations, and the polarisability is by Clausius and Mossotti's relation. A single permittivity is a mean over directions, and the single index and the reflectance follow from the mean electronic permittivity. The principal indices are listed lowest first, and the birefringence is their spread.", "Tensors have x along a and y in the plane of a and b, and a Born tensor is that of the atom at its site's listed position, with a row for each direction of the field. An element's sites are numbered in the structure's order.", "The structure's stability wasn't tested in HSE06.", "The remaining notes are on the crystal's structure and ground state.", "The gap in r²SCAN is typically 20 to 30% too narrow, by our tests."], "values": {"electronic_permittivity": 2.18, "refractive_index": 1.48, "principal_refractive_indices": [1.468, 1.474, 1.486], "birefringence": 0.018, "reflectance_below_the_gap": 0.037, "electronic_polarisability_Å3_per_formula_unit": 12.3, "electronic_permittivity_tensor": [[2.15, 0, 0.01], [0, 2.17, 0], [0.01, 0, 2.21]], "born_charges_e": [{"site": "Al", "mean": 3.34, "tensor": [[3.45, 0.35, -0.32], [0.35, 3.33, -0.21], [-0.14, 0.22, 3.25]]}, {"site": "P1", "mean": 3.55, "tensor": [[3.05, -0.03, 0.19], [-0.46, 3.7, 0.57], [-0.17, -0.02, 3.9]]}, {"site": "P2", "mean": 3.65, "tensor": [[3.05, -0.21, -0.04], [-0.27, 3.78, -0.26], [0.3, 0.39, 4.12]]}, {"site": "P3", "mean": 3.47, "tensor": [[4.04, 0.71, 0.4], [0.37, 3.15, 0.03], [0.27, 0.29, 3.21]]}, {"site": "O1", "mean": -1.48, "tensor": [[-1.46, -0.62, -0.21], [-0.45, -1.75, -0.22], [-0.19, -0.19, -1.22]]}, {"site": "O2", "mean": -1.5, "tensor": [[-1.48, -0.13, 0.65], [-0.05, -1.04, 0.17], [0.52, 0.13, -1.99]]}, {"site": "O3", "mean": -1.73, "tensor": [[-0.75, 0.08, 0.18], [0.18, -1.85, -1.16], [0.21, -1.17, -2.59]]}, {"site": "O4", "mean": -1.5, "tensor": [[-0.94, -0.16, 0.09], [-0.17, -1.53, 0.43], [0.26, 0.57, -2.04]]}, {"site": "O5", "mean": -1.59, "tensor": [[-0.9, 0.11, 0.04], [0.1, -2.49, 0.66], [0.02, 0.55, -1.37]]}, {"site": "O6", "mean": -1.47, "tensor": [[-2.26, 0.21, -0.33], [0.25, -1.12, 0.09], [-0.46, 0.12, -1.02]]}, {"site": "O7", "mean": -1.62, "tensor": [[-1.73, -1.01, -0.14], [-0.97, -2.27, 0.13], [-0.13, -0.01, -0.86]]}, {"site": "O8", "mean": -1.48, "tensor": [[-2.28, 0.17, 0.36], [0.23, -0.94, 0.01], [0.44, 0.02, -1.22]]}, {"site": "O9", "mean": -1.64, "tensor": [[-1.78, 0.38, -0.87], [0.38, -0.97, 0.53], [-0.93, 0.47, -2.17]]}]}, "measured": ["Measured on Al(PO3)3 (amorphous): refractive index 1.531 (at 546.1 nm)."], "structure": {"cell": {"a": 6.108, "b": 15.115, "c": 8.218, "beta": 105.13}, "sites": [["Al", "4e", 0.1149, 0.1381, 0.3768], ["P", "4e", 0.1451, 0.0443, 0.718], ["P", "4e", 0.2013, 0.1627, 0.017], ["P", "4e", 0.4154, 0.6128, 0.2096], ["O", "4e", 0.0548, 0.0151, 0.3395], ["O", "4e", 0.0655, 0.1542, 0.142], ["O", "4e", 0.1497, 0.0764, 0.9024], ["O", "4e", 0.1652, 0.1216, 0.6111], ["O", "4e", 0.1746, 0.2416, 0.9076], ["O", "4e", 0.1945, 0.6581, 0.1447], ["O", "4e", 0.3743, 0.5121, 0.2536], ["O", "4e", 0.4226, 0.1148, 0.3972], ["O", "4e", 0.4656, 0.1523, 0.1084]], "relaxed_in": "r²SCAN", "starting_structure": "a measured one from the Crystallography Open Database"}, "ground_state": {"method": "r²SCAN", "program": "dft", "energy_above_hull_meV_per_atom": 0, "magnetic_order": "none"}, "run_times": {"this_property": ["HSE06 single point (52 atoms, 6 k-points): 28 s on 16 vCPUs (AMD EPYC).", "HSE06 DFPT permittivity and Born charges with their ground state (52 atoms, 6 k-points, further k-points of its own for the field's response): 2.0 min on 32 vCPUs (AMD EPYC).", "Together these used 73 vCPU-minutes."]}}